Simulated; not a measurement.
{"formula": "CrFeCoGe", "space_group": "Imm2", "property": "magnetic moments under pressure", "method": {"name": "r²SCAN, from cells of slightly less and more volume with the shape and atoms relaxed, at 0 K", "program": "dft", "known_error": "In our tests of r²SCAN on three strongly magnetic metals, the net moment's fall with pressure was within 12% of the measured one in two of them, but three times too small in YFe₂, and in 29 crystals whose d ln m/d ln V was 1 or more, another meta-GGA found no magnetic order in half, and typically differed by a factor of two in the rest."}, "notes": ["The remaining notes are on the crystal's structure and ground state.", "r²SCAN puts the magnetic metals Cr, Fe and Co too low in energy beside many of their compounds, so one that has been made can seem unstable, most of all where that element is among its competing phases.", "r²SCAN can give a metal moments that are too large, or that the real one lacks, and can choose the wrong order."], "caution": "The crystal's structure or ground state is in some doubt; see the notes after the results.", "structure": {"cell": {"a": 3.927, "b": 3.932, "c": 6.109}, "sites": [["Cr", "2a", 0, 0, 0], ["Fe", "2b", 0, 0.5, 0.2629], ["Co", "2b", 0, 0.5, 0.7514], ["Ge", "2a", 0, 0, 0.5062]], "relaxed_in": "r²SCAN", "starting_structure": "a calculated one from the Materials Cloud three-dimensional crystals database, as copied in the data set Massive Atomic Diversity"}, "values": {"log_moment_slope_with_log_volume": 1.71, "hydrostatic_bulk_modulus_GPa": 168}, "ground_state": {"method": "r²SCAN", "program": "dft", "energy_above_hull_meV_per_atom": 166, "magnetic_order": "antiferromagnetic"}, "notes_on_the_results": {"notes": ["With 2% less and more volume (steps of 0.02 in ln V), and the shape and atoms relaxed, in the same magnetic order, the pressure changes by +3.55 and −3.16 GPa, which is a bulk modulus of 168 GPa. Each 1% of volume changes a by 0.37%, b by 0.32% and c by 0.31%.", "The integral of the spin density's size, which is 1.39 μB per atom, changes by −3.39% when squeezed and by +3.46% when stretched, so d ln m/d ln V is 1.71.", "The remaining notes are on the crystal's structure and ground state.", "The crystal's relaxation began in space group F-43m with 4 atoms in the primitive cell, and didn't keep that symmetry.", "Against the structure on which the magnetic orders were first compared, the lowest one's relaxation strains the crystal by up to 7.4% and shifts atoms by up to 0.04 Å."]}, "run_times": {"this_property": ["r²SCAN relaxation in a fixed cell, 6 runs (8 atoms, 972 k-points, spin-polarised): from 16 s (1 step) to 30 s (5 steps) on 16 vCPUs (AMD EPYC), summing to 2.4 min."]}}